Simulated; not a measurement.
{"formula": "YMn6Ga6", "space_group": "Imm2", "property": "Bader charges", "method": {"name": "r²SCAN, with Bader's analysis of the density", "program": "our DFT code", "known_error": "In our tests on over 100 crystals, our DFT code's and VASP's mean charges of an element differed by 0.01 e in the median, and by about 0.3 e at most, in perchlorates, where our DFT code's match a calculation with all the electrons."}, "notes": ["Sites are numbered by element in the order of the structure's list, and are given only where an element's atoms differ by 0.05 e or more.", "A Bader charge is not an oxidation state: in a salt it's usually smaller, and in an alloy it also counts how the atoms share the space.", "Our own script averages the atoms' charges, and gives any maximum of the density on a bond between two like atoms of a non-metal or metalloid to those atoms.", "Electrons between the atoms, as in an electride, count as an atom's unless the density has a maximum there.", "The remaining notes are on the crystal's structure and ground state.", "r²SCAN can give a metal moments that are too large, or that the real one lacks, and can choose the wrong order.", "r²SCAN's large moments on Mn made several metals' volumes over 5% too large in our tests."], "values": {"mean_charges_e": {"Y": 1.64, "Mn": 0.14, "Ga": -0.42}, "charges_of_unlike_sites_e": {"Ga1": -0.35, "Ga2": -0.58, "Ga3": -0.33}, "mean_basin_volumes_Å3": {"Y": 15.3, "Mn": 13.7, "Ga": 17.8}}, "structure": {"cell": {"a": 8.569, "b": 9.067, "c": 5.27}, "sites": [["Y", "2a", 0, 0, 0], ["Mn", "4c", 0.2437, 0, 0.4972], ["Mn", "8e", 0.2451, 0.2544, 0.7646], ["Ga", "4c", 0.3454, 0, 0.9799], ["Ga", "4d", 0, 0.1733, 0.5062], ["Ga", "4d", 0, 0.3471, 0.0395]], "relaxed_in": "r²SCAN", "starting_structure": "a calculated one from the Alexandria database"}, "ground_state": {"method": "r²SCAN", "program": "our DFT code", "energy_above_hull_meV_per_atom": 33, "magnetic_order": "antiferromagnetic"}, "notes_on_the_results": {"notes": ["The remaining notes are on the crystal's structure and ground state.", "The crystal's relaxation began in space group Immm with 13 atoms in the primitive cell, and didn't keep that symmetry."]}, "run_times": {"this_property": ["Our DFT code, r²SCAN single point with Bader charges (26 atoms, 224 k-points, spin-polarised): 5.5 min on 16 vCPUs (Intel Xeon)."]}}